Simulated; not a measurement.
{"material": "Y(0001) on YF₃(010) (β-YF₃ structure)", "family": "metal films on oxides and halides", "design": {"metal": "Y(0001)", "substrate": "YF3(010)"}, "interface": "Y(0001) on YF₃(010) (β-YF₃ structure)", "metal_structure": "hcp", "model": "A clean film on a clean face, at 0 K. It is strained to a common cell with at least six of its atoms to a layer, and never to a smaller one or a multiple of that, even where the two lattices match, so it usually meets the face at many different sites. The work of adhesion is the work to part them, or twice the metal's surface energy if that is less. The contact angle follows from it by the Young–Dupré equation.", "method": "r²SCAN+rVV10 with PAW at 450 eV, in the DFT code. The learned potential PET-MAD searched for the face's reconstruction and the film's placing, and DFT relaxed the lowest that it found, with the ceramic's lower half held and the film's outer layers rigid. There is no dipole correction. Each material's crystal and surface energy, and an insulator's band edges, were calculated once beforehand, and aren't among this design's timed runs.", "check_against_measurements": {"summary": "The work of adhesion was compared with published wetting, mostly read at second hand (Harding 1970, Ogino 1973, Li 1992, Gladkikh 2015, and others). Nearly all is of liquid drops, whose works were divided by 0.78, the median ratio of the liquids' measured tensions to the calculated surface energies. On 46 pairs, changes were 0.73 J/m² off, against 0.84 for predicting none, but changes of substrate alone were no better than predicting none, and Fe, Co and Ni on silica came out about 1 J/m² too low. So the least change is supported only for a change of metal. A single contact angle, fitted to all pairs, does better, at 0.60. Pairs that reacted in the laboratory were left out, though some are allowed here, such as Ti on MgO. The angle was not scored, and the height and the barrier are unchecked. Three pairs that were found later, on Y₂O₃ and BaTiO₃, were missed by 0.4 to 0.6 J/m², and leave those figures nearly as they are. Only 16 of the listed crystals were compared, so the rest are unchecked, as are films of Sb, Bi and compounds.", "properties": {"work of adhesion": {"bar": "missed, with an error in a change of 0.73 J/m² where at most 0.45 was allowed, and 73% of signs right where 80% were needed", "least_change_taken_as_resolved": "0.8 J/m²"}}, "failed": {"a work of adhesion's change between two substrates": "an error in a change of 0.68 J/m², against a bar of 0.45 and 0.60 for predicting no change"}}, "work_of_adhesion_J_per_m2": 0.9, "work_to_part_J_per_m2": 0.9, "work_to_part_before_sides_relax_J_per_m2": 1.03, "work_to_part_by_PET_MAD_J_per_m2": 0.84, "contact_angle_degrees": 105, "metal_surface_energy_J_per_m2": 1.21, "ceramic_surface_energy_mean_of_both_faces_J_per_m2": 0.81, "first_layer_above_highest_ceramic_atom_angstrom": 2.0, "first_layer_to_nearest_ceramic_atom": {"Y–F": {"least_angstrom": 2.24, "mean_angstrom": 2.46}, "Y–Y": {"least_angstrom": 3.82, "mean_angstrom": 3.9}}, "in_the_top_angstrom_of_a_cell_of_the_bare_face": "2 F", "area_angstrom2": 110.7, "film_principal_strains": [0.0022, -0.0516], "angle_as_laid_between_film_shortest_in_plane_bond_and_face_shortest_repeat_degrees": 0.0, "k_mesh": [4, 2, 1], "electron_barrier_with_HSE06_edges_eV": 2.62, "ceramic_HSE06_gap_on_its_mesh_eV": 10.32, "barrier_range_over_the_middle_atoms_eV": 0.22, "barrier_definition": "The bulk's HSE06 conduction edge, lined up on the electrostatic potential at the slab's middle atoms, less the slab's r²SCAN+rVV10 Fermi level. The range is the span of those atoms' line-ups. That span is between single sites of a thin, relaxed slab, and isn't the mean's error. In 173 test designs the innermost atoms alone moved the mean by at most about 0.25 eV.", "bulk_HSE06_and_r2SCAN_edges_seconds_on_16_CPUs": 31, "crystals": ["YF₃ is indexed in Pnma, with a = 6.364 Å, b = 6.838 Å, c = 4.347 Å, as DFT relaxed it. It started from the Crystallography Open Database's entry 4124705, which PET-MAD relaxed first."], "structure_relaxed_by_PET_MAD": {"cell_angstrom": [[0.0, 6.364, 0.0], [-17.387, 0.0, 0.0], [0.0, 0.0, 34.69]], "elements": ["F", "F", "F", "F", "F", "F", "F", "F", "Y", "Y", "Y", "Y", "Y", "Y", "Y", "Y", "F", "F", "F", "F", "F", "F", "F", "F", "F", "F", "F", "F", "F", "F", "F", "F", "F", "F", "F", "F", "F", "F", "F", "F", "Y", "Y", "Y", "Y", "Y", "Y", "Y", "Y", "F", "F", "F", "F", "F", "F", "F", "F", "F", "F", "F", "F", "F", "F", "F", "F", "F", "F", "F", "F", "F", "F", "F", "F", "Y", "Y", "Y", "Y", "Y", "Y", "Y", "Y", "F", "F", "F", "F", "F", "F", "F", "F", "F", "F", "F", "F", "F", "F", "F", "F", "F", "F", "F", "F", "F", "F", "F", "F", "Y", "Y", "Y", "Y", "Y", "Y", "Y", "Y", "F", "F", "F", "F", "F", "F", "F", "F", "F", "F", "F", "F", "F", "F", "F", "F", "Y", "Y", "Y", "Y", "Y", "Y", "Y", "Y", "Y", "Y", "Y", "Y", "Y", "Y", "Y", "Y", "Y", "Y", "Y", "Y", "Y", "Y", "Y", "Y", "Y", "Y", "Y", "Y", "Y", "Y", "Y", "Y", "Y", "Y", "Y", "Y", "Y", "Y", "Y", "Y"], "positions_angstrom": [[-9.301, 1.011, 5.5], [-4.954, 1.011, 5.5], [-0.607, 1.011, 5.5], [-13.648, 1.011, 5.5], [-10.264, 4.194, 5.5], [-5.917, 4.194, 5.5], [-1.57, 4.194, 5.5], [-14.611, 4.194, 5.5], [-9.044, 5.563, 6.757], [-4.697, 5.563, 6.757], [-0.35, 5.563, 6.757], [-13.39, 5.563, 6.757], [-10.521, 2.38, 6.757], [-6.174, 2.38, 6.757], [-1.827, 2.38, 6.757], [-14.868, 2.38, 6.757], [-12.589, 3.318, 6.714], [-8.242, 3.318, 6.714], [-3.895, 3.318, 6.714], [-16.935, 3.318, 6.714], [-11.323, 0.136, 6.714], [-6.976, 0.136, 6.714], [-2.629, 0.136, 6.714], [-15.67, 0.136, 6.714], [-10.311, 4.236, 8.074], [-5.964, 4.236, 8.074], [-1.617, 4.236, 8.074], [-14.658, 4.236, 8.074], [-9.253, 1.054, 8.074], [-4.906, 1.054, 8.074], [-0.559, 1.054, 8.074], [-13.6, 1.054, 8.074], [-11.397, 2.139, 8.891], [-7.05, 2.139, 8.891], [-2.703, 2.139, 8.891], [-15.744, 2.139, 8.891], [-12.514, 5.321, 8.892], [-8.167, 5.321, 8.892], [-3.82, 5.321, 8.892], [-16.86, 5.321, 8.892], [-12.759, 0.831, 10.19], [-8.412, 0.831, 10.19], [-4.065, 0.831, 10.19], [-17.106, 0.831, 10.19], [-11.15, 4.013, 10.19], [-6.803, 4.013, 10.19], [-2.457, 4.013, 10.19], [-15.497, 4.013, 10.19], [-9.072, 3.042, 10.198], [-4.725, 3.042, 10.198], [-0.378, 3.042, 10.198], [-13.418, 3.042, 10.198], [-10.491, 6.225, 10.198], [-6.144, 6.225, 10.198], [-1.797, 6.225, 10.198], [-14.838, 6.225, 10.198], [-12.527, 5.308, 11.468], [-8.18, 5.308, 11.468], [-3.833, 5.308, 11.468], [-16.874, 5.308, 11.468], [-11.381, 2.126, 11.468], [-7.034, 2.126, 11.468], [-2.687, 2.126, 11.468], [-15.728, 2.126, 11.468], [-9.202, 1.029, 12.421], [-4.86, 1.05, 12.387], [-0.486, 1.053, 12.396], [-13.522, 1.039, 12.43], [-10.383, 4.219, 12.43], [-6.032, 4.233, 12.395], [-1.659, 4.232, 12.389], [-14.703, 4.209, 12.422], [-8.948, 5.483, 13.625], [-4.602, 5.512, 13.588], [-0.248, 5.509, 13.601], [-13.291, 5.481, 13.626], [-10.616, 2.298, 13.627], [-6.274, 2.324, 13.599], [-1.917, 2.332, 13.59], [-14.96, 2.302, 13.627], [-12.669, 3.268, 13.724], [-8.34, 3.277, 13.676], [-3.974, 3.308, 13.653], [-17.001, 3.3, 13.699], [-11.235, 0.084, 13.723], [-6.902, 0.113, 13.698], [-2.544, 0.126, 13.654], [-15.564, 0.094, 13.676], [-10.343, 4.158, 15.013], [-5.995, 4.214, 14.944], [-1.638, 4.248, 14.946], [-14.682, 4.186, 15.007], [-9.221, 1.003, 15.006], [-4.878, 1.066, 14.941], [-0.524, 1.037, 14.945], [-13.561, 0.977, 15.013], [-11.375, 2.066, 15.928], [-7.079, 2.165, 15.854], [-2.677, 2.131, 15.783], [-15.708, 2.056, 15.875], [-12.524, 5.248, 15.93], [-8.2, 5.234, 15.874], [-3.843, 5.308, 15.781], [-16.822, 5.356, 15.856], [-12.776, 0.774, 17.12], [-8.377, 0.797, 17.091], [-4.069, 0.844, 17.026], [-17.217, 0.857, 17.068], [-11.124, 3.956, 17.122], [-6.696, 4.031, 17.065], [-2.452, 4.029, 17.037], [-15.526, 3.985, 17.091], [-9.091, 2.97, 17.382], [-4.668, 3.047, 17.131], [-0.366, 3.106, 17.074], [-13.441, 3.006, 17.272], [-10.456, 6.184, 17.271], [-6.154, 6.281, 17.067], [-1.854, 6.229, 17.125], [-14.797, 6.152, 17.386], [-12.419, 5.292, 18.566], [-8.021, 5.298, 18.409], [-3.978, 5.298, 18.27], [-17.021, 5.363, 18.399], [-11.478, 2.106, 18.563], [-6.871, 2.172, 18.407], [-2.556, 2.108, 18.273], [-15.881, 2.12, 18.407], [-17.99, 5.453, 20.517], [-16.246, 8.765, 20.632], [-21.504, 5.425, 20.521], [-19.722, 8.608, 20.52], [-24.991, 5.588, 20.63], [-23.258, 8.65, 20.518], [-28.456, 5.718, 20.542], [-26.759, 8.859, 20.57], [-31.873, 5.664, 20.569], [-30.178, 8.895, 20.546], [-19.756, 6.7, 23.411], [-18.031, 9.904, 23.442], [-23.207, 6.725, 23.434], [-21.48, 9.883, 23.407], [-26.704, 6.768, 23.396], [-24.954, 9.883, 23.366], [-30.184, 6.76, 23.341], [-28.447, 9.944, 23.338], [-16.288, 6.697, 23.37], [-31.92, 9.949, 23.403], [-18.012, 5.638, 26.348], [-16.273, 8.82, 26.348], [-21.49, 5.638, 26.348], [-19.751, 8.82, 26.348], [-24.967, 5.638, 26.348], [-23.228, 8.82, 26.348], [-28.445, 5.638, 26.348], [-26.706, 8.82, 26.348], [-31.922, 5.638, 26.348], [-30.183, 8.82, 26.348], [-19.751, 6.698, 29.19], [-18.012, 9.881, 29.19], [-23.228, 6.698, 29.19], [-21.49, 9.881, 29.19], [-26.706, 6.698, 29.19], [-24.967, 9.881, 29.19], [-30.183, 6.698, 29.19], [-28.445, 9.881, 29.19], [-16.273, 6.698, 29.19], [-31.922, 9.881, 29.19]]}, "structure_relaxed_by_DFT": {"cell_angstrom": [[0.0, 6.364, 0.0], [-17.387, 0.0, 0.0], [0.0, 0.0, 34.69]], "elements": ["F", "F", "F", "F", "F", "F", "F", "F", "Y", "Y", "Y", "Y", "Y", "Y", "Y", "Y", "F", "F", "F", "F", "F", "F", "F", "F", "F", "F", "F", "F", "F", "F", "F", "F", "F", "F", "F", "F", "F", "F", "F", "F", "Y", "Y", "Y", "Y", "Y", "Y", "Y", "Y", "F", "F", "F", "F", "F", "F", "F", "F", "F", "F", "F", "F", "F", "F", "F", "F", "F", "F", "F", "F", "F", "F", "F", "F", "Y", "Y", "Y", "Y", "Y", "Y", "Y", "Y", "F", "F", "F", "F", "F", "F", "F", "F", "F", "F", "F", "F", "F", "F", "F", "F", "F", "F", "F", "F", "F", "F", "F", "F", "Y", "Y", "Y", "Y", "Y", "Y", "Y", "Y", "F", "F", "F", "F", "F", "F", "F", "F", "F", "F", "F", "F", "F", "F", "F", "F", "Y", "Y", "Y", "Y", "Y", "Y", "Y", "Y", "Y", "Y", "Y", "Y", "Y", "Y", "Y", "Y", "Y", "Y", "Y", "Y", "Y", "Y", "Y", "Y", "Y", "Y", "Y", "Y", "Y", "Y", "Y", "Y", "Y", "Y", "Y", "Y", "Y", "Y", "Y", "Y"], "positions_angstrom": [[-9.301, 1.011, 5.5], [-4.954, 1.011, 5.5], [-0.607, 1.011, 5.5], [-13.648, 1.011, 5.5], [-10.264, 4.194, 5.5], [-5.917, 4.194, 5.5], [-1.57, 4.194, 5.5], [-14.611, 4.194, 5.5], [-9.044, 5.563, 6.757], [-4.697, 5.563, 6.757], [-0.35, 5.563, 6.757], [-13.39, 5.563, 6.757], [-10.521, 2.38, 6.757], [-6.174, 2.38, 6.757], [-1.827, 2.38, 6.757], [-14.868, 2.38, 6.757], [-12.589, 3.318, 6.714], [-8.242, 3.318, 6.714], [-3.895, 3.318, 6.714], [-16.935, 3.318, 6.714], [-11.323, 0.136, 6.714], [-6.976, 0.136, 6.714], [-2.629, 0.136, 6.714], [-15.67, 0.136, 6.714], [-10.311, 4.236, 8.074], [-5.964, 4.236, 8.074], [-1.617, 4.236, 8.074], [-14.658, 4.236, 8.074], [-9.253, 1.054, 8.074], [-4.906, 1.054, 8.074], [-0.559, 1.054, 8.074], [-13.6, 1.054, 8.074], [-11.397, 2.139, 8.891], [-7.05, 2.139, 8.891], [-2.703, 2.139, 8.891], [-15.744, 2.139, 8.891], [-12.514, 5.321, 8.892], [-8.167, 5.321, 8.892], [-3.82, 5.321, 8.892], [-16.86, 5.321, 8.892], [-12.759, 0.831, 10.19], [-8.412, 0.831, 10.19], [-4.065, 0.831, 10.19], [-17.106, 0.831, 10.19], [-11.15, 4.013, 10.19], [-6.803, 4.013, 10.19], [-2.457, 4.013, 10.19], [-15.497, 4.013, 10.19], [-9.072, 3.042, 10.198], [-4.725, 3.042, 10.198], [-0.378, 3.042, 10.198], [-13.418, 3.042, 10.198], [-10.491, 6.225, 10.198], [-6.144, 6.225, 10.198], [-1.797, 6.225, 10.198], [-14.838, 6.225, 10.198], [-12.527, 5.308, 11.468], [-8.18, 5.308, 11.468], [-3.833, 5.308, 11.468], [-16.874, 5.308, 11.468], [-11.381, 2.126, 11.468], [-7.034, 2.126, 11.468], [-2.687, 2.126, 11.468], [-15.728, 2.126, 11.468], [-9.216, 1.046, 12.351], [-4.871, 1.067, 12.31], [-0.503, 1.065, 12.315], [-13.536, 1.051, 12.359], [-10.371, 4.233, 12.361], [-6.018, 4.246, 12.316], [-1.65, 4.25, 12.31], [-14.691, 4.229, 12.349], [-8.972, 5.523, 13.633], [-4.624, 5.551, 13.576], [-0.262, 5.544, 13.592], [-13.311, 5.515, 13.635], [-10.595, 2.333, 13.637], [-6.258, 2.36, 13.593], [-1.896, 2.37, 13.576], [-14.935, 2.342, 13.63], [-12.662, 3.3, 13.652], [-8.334, 3.314, 13.601], [-3.97, 3.341, 13.574], [-16.997, 3.331, 13.611], [-11.244, 0.118, 13.652], [-6.91, 0.147, 13.613], [-2.55, 0.16, 13.575], [-15.573, 0.133, 13.598], [-10.343, 4.192, 14.942], [-6.003, 4.256, 14.847], [-1.646, 4.278, 14.853], [-14.683, 4.227, 14.929], [-9.222, 1.043, 14.932], [-4.873, 1.095, 14.853], [-0.515, 1.076, 14.845], [-13.563, 1.011, 14.938], [-11.39, 2.092, 15.843], [-7.074, 2.188, 15.744], [-2.672, 2.147, 15.679], [-15.713, 2.087, 15.768], [-12.514, 5.278, 15.842], [-8.192, 5.268, 15.772], [-3.848, 5.325, 15.68], [-16.831, 5.372, 15.738], [-12.786, 0.79, 17.086], [-8.359, 0.821, 17.082], [-4.055, 0.859, 16.971], [-17.211, 0.869, 16.986], [-11.127, 3.97, 17.093], [-6.694, 4.05, 16.99], [-2.459, 4.042, 16.974], [-15.547, 4.005, 17.078], [-9.105, 2.976, 17.236], [-4.656, 3.07, 16.973], [-0.381, 3.113, 16.933], [-13.464, 3.03, 17.127], [-10.437, 6.205, 17.139], [-6.135, 6.296, 16.936], [-1.862, 6.254, 16.962], [-14.806, 6.161, 17.228], [-12.359, 5.325, 18.483], [-8.008, 5.29, 18.287], [-3.951, 5.313, 18.161], [-17.081, 5.387, 18.257], [-11.557, 2.128, 18.478], [-6.832, 2.206, 18.27], [-2.559, 2.125, 18.161], [-15.889, 2.106, 18.28], [-17.935, 5.454, 20.402], [-16.214, 8.703, 20.506], [-21.484, 5.422, 20.398], [-19.768, 8.603, 20.396], [-25.033, 5.527, 20.51], [-23.321, 8.648, 20.405], [-28.478, 5.715, 20.486], [-26.744, 8.799, 20.628], [-31.9, 5.604, 20.628], [-30.164, 8.894, 20.497], [-19.745, 6.697, 23.392], [-18.041, 9.899, 23.411], [-23.206, 6.72, 23.41], [-21.503, 9.88, 23.391], [-26.706, 6.779, 23.439], [-24.96, 9.905, 23.376], [-30.192, 6.806, 23.359], [-28.444, 9.993, 23.364], [-16.289, 6.72, 23.379], [-31.93, 9.958, 23.445], [-18.014, 5.609, 26.316], [-16.275, 8.791, 26.316], [-21.492, 5.609, 26.316], [-19.753, 8.791, 26.316], [-24.969, 5.609, 26.316], [-23.23, 8.791, 26.316], [-28.447, 5.609, 26.316], [-26.708, 8.791, 26.316], [-31.924, 5.609, 26.316], [-30.185, 8.791, 26.316], [-19.753, 6.67, 29.158], [-18.014, 9.852, 29.158], [-23.23, 6.67, 29.158], [-21.492, 9.852, 29.158], [-26.708, 6.67, 29.158], [-24.969, 9.852, 29.158], [-30.185, 6.67, 29.158], [-28.447, 9.852, 29.158], [-16.275, 6.67, 29.158], [-31.924, 9.852, 29.158]]}, "run_times": ["search of a film's placings with PET-MAD (168 atoms): 125 s on 16 vCPUs (AMD EPYC).", "r²SCAN+rVV10 relaxation of a slab, 5 runs (40 to 168 atoms): 24 to 1,154 s each on 16 vCPUs (AMD EPYC, Intel Xeon).", "r²SCAN+rVV10 levels of a slab (168 atoms): 154 s on 16 vCPUs (AMD EPYC)."]}